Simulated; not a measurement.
{"formula": "TiFeZn", "space_group": "I4mm", "property": "magnetocrystalline anisotropy and orbital moments", "method": {"name": "r²SCAN with spin–orbit coupling, in the projected form, by second variation, summed by tetrahedra", "program": "dft", "known_error": "On 20 ferromagnetic metals in our tests, given their measured structures and orders, it had the measured easy direction for 16 and the anisotropy constant within a factor of two for 10, but another order can reverse its sign. r²SCAN has no unique form for spins that can tilt. On 60 random magnets with small cells, in the DFT code but with smearing, older PAW data and coarser k-meshes, the spin–orbit part in its multicollinear form, which we trust less, differed from the projected form's by a median of 21%, and had the other sign for 6. In the projected form, second variation came within 10% of self-consistent runs for 56 of the 58 of those that had both."}, "notes": ["The anisotropy field is 2K/M, the magnetic hardness is √(K/μ₀M²), and the bound on the energy product is for a coercivity as large as that field.", "The anisotropy is for 0 K, and includes the dipolar energy. We haven't tested the orbital moments against measurements.", "The remaining notes are on the crystal's structure and ground state.", "r²SCAN puts the magnetic metals Cr, Fe and Co too low in energy beside many of their compounds, so one that has been made can seem unstable, most of all where that element is among its competing phases.", "r²SCAN can give a metal moments that are too large, or that the real one lacks, and can choose the wrong order."], "values": {"anisotropy_constant_MJ_per_m3": 0.18, "anisotropy_energy_meV_per_magnetic_atom": 0.046, "easy_axis": "c", "direction_is_clear_of_the_k_point_error": true, "anisotropy_field_T": 1.6, "magnetic_hardness_parameter": 1.65, "bound_on_the_energy_product_kJ_per_m3": 16, "spin_magnetisation_T": 0.29, "orbital_moments_μB": {"spins along c": {"Ti": -0.021, "Fe": 0.055}, "spins along a": {"Ti": -0.018, "Fe": 0.053}}}, "structure": {"cell": {"a": 3.133, "c": 8.512}, "sites": [["Ti", "2a", 0, 0, 0], ["Fe", "2a", 0, 0, 0.3505], ["Zn", "2a", 0, 0, 0.6851]], "relaxed_in": "r²SCAN", "starting_structure": "a calculated one from the Alexandria database"}, "ground_state": {"method": "r²SCAN", "program": "dft", "energy_above_hull_meV_per_atom": 125, "magnetic_order": "ferrimagnetic"}, "notes_on_the_results": {"notes": ["Spin–orbit coupling is added to the collinear state by second variation. In r²SCAN the spin moments within atomic spheres are Ti −0.84, Fe 2.36, Zn −0.06 μB. The magnetic atoms are taken to be those of Fe.", "The easy axis is c. Spins at right angles to it, along a, cost 0.046 meV per magnetic atom more, so K = 0.178 MJ/m³, to within about 0.061 from the k-points and how they are summed.", "In meV per magnetic atom, the energy along a less that along c is made of +0.103 from spin–orbit coupling in second variation with smearing, −0.032 from removing the smearing and −0.024 from the dipolar fields between the atoms (without a sample's shape). Half the change in each element's spin–orbit energy is Ti +0.016, Fe +0.080, Zn +0.004. That splits what two elements cause together equally between them, and would add up to the first part if second order were exact.", "Orbital moments are means over a site's atoms, projected on orthogonalised (Löwdin) atomic orbitals, in second variation, and positive where parallel to the atom's spin.", "The dipolar part is summed over the spin density of the run without spin–orbit coupling. It leaves out each atom's field on itself, taking an atom to be all the points that lie nearest to it. With touching spheres as the atoms, it would be −0.023 meV per magnetic atom, in place of −0.024.", "In its projected form, r²SCAN sees the spin density only along the direction that is being tested, so a tilt of the spins away from that direction has no exchange field.", "The finest k-mesh has 23,328 points. The directions' energies are summed on it by tetrahedra, which have no smearing but converge more slowly with the k-mesh. The density, the spin and orbital moments and the elements' shares have a Gaussian smearing of 0.1 eV. The PAW data and the cutoff, of 561 eV, are the defaults of the DFT code."]}, "run_times": {"this_property": ["r²SCAN single point (3 atoms, 864 k-points, spin-polarised): 10 s on 4 vCPUs (Intel Xeon).", "NumPy and SciPy, dipolar sum over the spin density: 1 s on 4 vCPUs (Intel Xeon).", "r²SCAN single point with force-theorem magnetic anisotropy, continued from the converged state, 2 runs (3 atoms, 864 k-points, spin-polarised): 70 s (6,912-point k-mesh for the non-self-consistent bands) and 2.6 min (23,328-point k-mesh for the non-self-consistent bands) on 4 vCPUs (Intel Xeon).", "Together these used 16 vCPU-minutes."]}}